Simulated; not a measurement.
{"formula": "V3O3(PO4)2", "space_group": "P2_1/c", "property": "orbital make-up of the electronic states", "method": {"name": "r²SCAN+U (U = 1 eV on V), with Löwdin's projections of the states", "program": "our DFT code", "known_error": "In our tests on eleven compounds of Cr to Ni, VASP's U, which acts on other orbitals than our DFT code's, gave the d states 1 to 9 points more of the valence edge, in one made the lowest empty state another band's, and moved the d states' centre up by up to 0.4 eV and the anion's p down by up to 0.6 in the five where those were compared, while another choice of orbitals often changes a share by 10 to 60% of itself."}, "notes": ["Our DFT code projects the states on free atoms' orbitals, made orthogonal by Löwdin's method, and our own script averages over energy, so counts and shares are approximate.", "A shell's centre is the mean energy of the middle 80% of its filled states, over all its element's atoms, and its marks are the means around their 10% and 90% points. Its count includes its share of the bonds, so a formally empty shell has one too.", "What a shell has below the lowest energy that is counted, as in the 2s bands of N, O and F, is left out, so its count can be short.", "Energies are from the valence-band top, and states are counted down to −12 eV. A shell may have gaps between its marks, so its centre is a mean and needn't be a level. Weight in a distant band can pull a mark far out, and the centre too.", "The U lowers the filled states of the shell that it acts on and raises the empty ones, so these figures depend on its size.", "The shares of the highest filled and the lowest empty state are means over any states that are degenerate with them. Those within 0.3 eV can differ, since a flatter band nearby can outweigh that state.", "The rest of the states lies in shells that aren't named, such as most elements' outer s, or in no orbital, as between the atoms. Most metals' empty p shells aren't projected on, so their neighbours' counts and shares take in part of that weight.", "The remaining notes are on the crystal's structure and ground state.", "r²SCAN+U can choose the wrong magnetic order, or give one to a crystal that really has none.", "A U can give moments to a compound with one d electron that really has none, as it does the metal SrVO₃, and VO₂, whose ions really pair."], "caution": "The crystal's structure or ground state is in some doubt; see the notes after the results.", "structure": {"cell": {"a": 11.947, "b": 6.722, "c": 9.965, "beta": 91.72}, "sites": [["V", "4e", 0.1688, 0.1922, 0.2291], ["V", "4e", 0.2493, 0.6711, 0.1331], ["V", "4e", 0.3287, 0.2033, 0.022], ["P", "4e", 0.0844, 0.7113, 0.8772], ["P", "4e", 0.4128, 0.713, 0.3892], ["O", "4e", 0.04, 0.2269, 0.1251], ["O", "4e", 0.088, 0.0024, 0.3306], ["O", "4e", 0.1239, 0.7285, 0.0261], ["O", "4e", 0.1541, 0.6509, 0.2907], ["O", "4e", 0.2475, 0.2444, 0.3791], ["O", "4e", 0.2497, 0.1025, 0.6324], ["O", "4e", 0.2532, 0.0275, 0.1289], ["O", "4e", 0.3397, 0.6544, 0.9753], ["O", "4e", 0.3737, 0.7331, 0.2401], ["O", "4e", 0.4072, 0.0045, 0.9277], ["O", "4e", 0.4652, 0.2124, 0.6013]], "relaxed_in": "r²SCAN+U (U = 1 eV on V)", "starting_structure": "a calculated one from the Alexandria database"}, "values": {"filled_shells": {"V 3d": {"electrons_per_atom": 2.9, "centre_eV": -3.7, "lower_mark_eV": -6.9, "upper_mark_eV": -0.3}, "P 3p": {"electrons_per_atom": 1.0, "centre_eV": -6.47, "lower_mark_eV": -7.4, "upper_mark_eV": -3.5}, "O 2p": {"electrons_per_atom": 4.9, "centre_eV": -4.11, "lower_mark_eV": -7.4, "upper_mark_eV": -1.8}}, "shares_within_0.3_eV_of_the_valence_band_top_percent": {"V 3d": 72, "O 2p": 24, "the rest": 3}, "shares_within_0.3_eV_of_the_conduction_band_bottom_percent": {"V 3d": 83, "O 2p": 13, "P 3p": 1, "the rest": 2}, "shares_of_the_highest_filled_state_percent": {"V 3d": 73, "O 2p": 25, "the rest": 2}, "shares_of_the_lowest_empty_state_percent": {"V 3d": 85, "O 2p": 11, "P 3p": 2, "the rest": 2}, "other_spins_edge_below_the_valence_band_top_eV": 1.28, "other_spins_edge_above_the_conduction_band_bottom_eV": 0.86, "top_and_bottom_have_opposite_spins": false}, "ground_state": {"method": "r²SCAN+U", "program": "our DFT code", "energy_above_hull_meV_per_atom": 39, "magnetic_order": "ferromagnetic", "kind_of_order_is_decided_in_this_method": false}, "notes_on_the_results": {"notes": ["The remaining notes are on the crystal's structure and ground state.", "The magnetic order is undecided, since the lowest states are too close to rank with confidence.", "The gap depends on the order: in r²SCAN+U and on the same k-points, another state, with opposed spins and no net moment, has a gap that is 0.06 eV wider.", "The electrons with a U may settle in several states, and this is the lowest that a search found in this cell."]}, "run_times": {"this_property": ["Our DFT code, r²SCAN+U single point with density of states (64 atoms, 45 k-points, 270-point k-mesh for the density of states, spin-polarised): 10 min on 16 vCPUs (AMD EPYC)."]}}